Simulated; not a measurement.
{"material": "amorphous SiO₂/largely crystalline HfO₂ with an oxide layer of 50% La and 50% Pr", "family": "dipole layers between amorphous silica and largely crystalline hafnia", "design": {"dopant": "Pr", "codopant": "La", "share": 50}, "added_cations_1e14_per_cm2": {"La": 3.63, "Pr": 3.63}, "method": "Learned potentials made this structure. NEP89 quenched the two films, and PET-MAD relaxed them, and then, with every mass set to 25 u, melted the middle of the stack at 5000 K, held it at 3200 K for 4.5 ps, cooled it to 1400 K in 9 ps and then to 100 K, and relaxed it. r²SCAN in our DFT code at 500 eV (PAW, Γ point, dipole correction) then relaxed it for up to 12 steps, towards 0.12 eV/Å. Atoms tagged 0 stayed where the potentials put them, and those tagged 2 moved as one body. The undoped stacks' and crystalline oxides' values were calculated beforehand in our DFT code, with the same PAW files. A threshold shift is the vacuum step of a blank, which is the same stack with a layer of HfO₂, less this stack's. The learned potential is poor for open 4f shells, so it melted La in place of Pr, and only the DFT relaxation tells the two apart. There Pr is trivalent, with its 4f electrons held in the core, so their levels are left out of the gap.", "check_against_measurements": "This method missed its check: for six elements, differences between mean shifts were 0.32 V off, where 0.25 was allowed and predicting no change gives 0.44. That supports a large change's direction, and not its size. The other quantities are unchecked. No measured shift was compared for Pr.", "limits": "There is no silicon channel, gate metal or fixed charge, and the layer was put at the interface by hand. The potentials have no explicit long-range electrostatics. PET-MAD's energies favour large dipoles more than r²SCAN's do, so it probably exaggerates differences between layers. The slab's free faces can set its gap. The melt's height is fixed by an assumed volume for each oxide, which the added thickness mostly repeats.", "note": "This is one small glass. Its step scatters from glass to glass by 0.6 to 1.2 V, depending on the layer, so only the mean of many is a prediction. A state's shares are as our DFT code divides it among the atoms, and another division would give other shares.", "caution": "Some of these results are doubtful; see the notes after them.", "zero_of_the_shifts": "The blank only adds HfO₂ to HfO₂, which should shift nothing, yet its vacuum step lies 0.26 ± 0.05 V from that of the stack with no layer, for an unknown cause. So the zero of these shifts is unsure by about that much, and those from the blank were mostly more negative than the measured ones.", "threshold_shift_of_all_cells_V": {"mean": -0.665, "standard_error": 0.074, "cells": 126, "mean_from_the_stack_with_no_layer": -0.4}, "r2SCAN": {"vacuum_step_hafnia_less_silica_eV": 1.109, "slab_gap_eV": 2.493, "highest_filled_state_shares": {"O": 0.96, "Si": 0.0, "Hf": 0.04, "La": 0.0, "Pr": 0.0}, "lowest_empty_state_shares": {"O": 0.59, "Si": 0.37, "Hf": 0.0, "La": 0.04, "Pr": 0.0}, "threshold_shift_V": -2.669, "largest_force_left_eV_per_angstrom": 0.263, "dopants": {"La": {"effective_coordination_number": 4.88, "oxygen_bond_angstrom": 2.382, "share_of_its_oxygens_on_Si": 0.58, "share_of_its_oxygens_on_Hf": 0.53}, "Pr": {"effective_coordination_number": 5.94, "oxygen_bond_angstrom": 2.463, "share_of_its_oxygens_on_Si": 0.35, "share_of_its_oxygens_on_Hf": 0.83}}, "Si_O_Si_bridges": 40, "oxygens_on_one_Si": 15, "O_O_bonds": 0}, "structure_from_the_learned_potentials": {"cell_angstrom": [10.5, 10.5, 30.0], "elements": "O O Si O O O O Si Si O O Si O O O Si O O Si Si Si O O Si O O O Si O O Si Si O O O O O Si Si O O O Si Si O O Si O O Si O O O O O O O O O Si O Si Si O O O O Si Si O O Si O Hf O Hf O Hf Hf O O Hf Hf O O O O Hf O O O O O O O Hf O Hf O Hf O Hf O O Hf O O Hf O O O Hf O Hf O O O O O Hf O O O Hf O O O O Hf Hf O Hf Hf Hf O O O Hf O O O O O Hf La O La O O O Pr Pr Pr Pr O O O O O O O La O La", "tags": "01110100010100111001001000001100110001001010111011101010000110101111011111221112112122221122211211111212211122222222111112111212122112122221122211111111111111111111", "positions_angstrom": [[2.293, 9.936, 7.418], [5.042, 0.277, 10.772], [7.921, 8.957, 11.077], [2.768, 5.549, 10.947], [10.026, 10.475, 7.624], [8.864, 8.13, 14.286], [7.614, 9.796, 6.315], [3.198, 8.731, 6.824], [0.568, 2.601, 8.892], [1.544, 0.834, 12.742], [9.346, 1.275, 5.527], [3.052, 6.733, 14.432], [1.461, 1.271, 8.899], [9.196, 4.045, 5.658], [2.219, 2.9, 15.584], [6.034, 6.76, 9.931], [10.022, 10.006, 15.635], [6.15, 9.936, 8.471], [1.002, 10.329, 8.318], [7.083, 4.93, 12.178], [3.392, 6.002, 7.7], [3.493, 7.612, 7.977], [7.146, 8.7, 12.51], [0.441, 7.893, 6.024], [5.853, 1.203, 6.509], [0.282, 7.858, 7.666], [1.754, 5.787, 7.767], [6.083, 5.442, 6.966], [8.18, 4.11, 11.207], [3.722, 5.666, 15.498], [0.398, 6.431, 8.476], [9.341, 2.633, 6.448], [6.173, 5.565, 11.015], [3.517, 2.954, 10.721], [2.081, 8.043, 5.752], [0.166, 2.857, 7.35], [4.703, 9.292, 6.342], [2.97, 4.236, 9.993], [6.062, 10.117, 6.854], [10.09, 9.16, 5.443], [3.878, 6.96, 12.992], [6.029, 2.026, 8.97], [3.328, 6.979, 11.459], [9.2, 10.286, 6.218], [0.983, 9.51, 9.72], [1.411, 3.83, 9.507], [0.558, 8.272, 10.698], [9.614, 5.577, 7.88], [10.145, 3.083, 12.69], [3.221, 1.711, 16.094], [9.821, 2.446, 9.972], [6.267, 6.156, 8.409], [4.569, 7.392, 10.433], [4.55, 5.86, 6.499], [1.577, 6.292, 13.954], [10.116, 6.56, 5.512], [7.469, 5.895, 6.193], [5.995, 3.833, 6.97], [8.076, 2.392, 7.427], [6.199, 0.494, 9.721], [7.62, 10.469, 10.496], [9.087, 5.544, 6.304], [9.445, 3.195, 11.324], [3.85, 4.76, 8.67], [9.573, 8.697, 11.277], [2.016, 8.055, 11.458], [7.262, 7.829, 10.102], [8.758, 9.014, 15.721], [6.465, 2.39, 7.452], [6.373, 4.014, 13.236], [0.312, 6.799, 10.02], [7.453, 7.571, 13.659], [8.042, 0.304, 19.256], [8.165, 8.908, 20.114], [4.753, 0.438, 22.548], [8.245, 1.7, 24.127], [2.69, 0.326, 15.441], [1.358, 4.852, 20.249], [1.311, 3.351, 17.514], [6.491, 2.851, 24.556], [10.218, 2.091, 17.676], [6.83, 6.716, 17.072], [9.991, 4.286, 23.024], [9.995, 9.555, 20.973], [4.752, 5.688, 22.542], [9.998, 0.409, 24.501], [1.242, 0.443, 22.543], [4.747, 6.947, 24.124], [6.94, 7.986, 18.726], [5.019, 7.84, 17.227], [10.001, 8.101, 24.554], [8.248, 8.416, 22.74], [4.75, 8.415, 22.735], [4.263, 6.723, 19.458], [8.87, 7.626, 16.684], [4.746, 1.7, 24.127], [10.307, 8.784, 18.636], [8.724, 3.743, 17.315], [7.235, 2.467, 16.832], [4.745, 4.761, 19.566], [5.19, 0.002, 18.43], [1.243, 1.701, 24.125], [1.098, 6.803, 16.887], [1.242, 3.167, 22.734], [1.244, 6.951, 24.12], [3.212, 9.398, 20.821], [8.119, 3.115, 19.256], [6.624, 1.544, 18.491], [6.502, 0.41, 24.498], [4.745, 3.162, 22.732], [2.994, 5.658, 24.486], [9.998, 9.538, 23.027], [8.241, 5.693, 22.543], [2.994, 4.281, 23.021], [8.242, 3.166, 22.736], [1.236, 5.691, 22.54], [4.79, 1.8, 15.831], [1.358, 0.213, 19.459], [6.392, 4.747, 20.766], [10.099, 6.834, 18.306], [2.754, 4.84, 18.28], [2.995, 8.098, 24.552], [6.398, 7.378, 14.866], [4.948, 8.634, 19.351], [10.005, 4.222, 20.965], [6.496, 5.658, 24.5], [1.175, 6.821, 19.782], [6.495, 8.1, 24.557], [3.166, 6.731, 17.39], [6.501, 9.533, 23.029], [8.253, 0.443, 22.545], [1.326, 8.837, 20.247], [8.278, 5.083, 20.313], [6.494, 4.285, 23.026], [6.338, 9.192, 20.859], [9.993, 2.852, 24.554], [2.995, 0.409, 24.494], [8.247, 6.948, 24.128], [2.994, 2.85, 24.552], [3.19, 4.283, 20.875], [1.431, 2.874, 19.603], [1.247, 8.418, 22.73], [9.992, 5.659, 24.496], [2.998, 9.534, 23.027], [10.159, 5.966, 14.902], [10.333, 3.98, 16.001], [0.497, 1.549, 14.381], [2.789, 8.566, 18.369], [8.234, 5.601, 18.282], [5.157, 2.692, 19.272], [9.943, 1.58, 20.08], [5.026, 9.553, 15.712], [5.645, 3.994, 15.427], [3.303, 1.38, 20.097], [5.554, 5.218, 17.657], [7.341, 9.707, 15.952], [0.064, 4.764, 18.506], [8.98, 6.987, 20.19], [7.737, 5.068, 15.922], [3.106, 8.056, 15.396], [7.919, 6.156, 12.937], [1.302, 9.928, 17.2], [2.74, 1.699, 17.663], [2.903, 0.805, 11.061]]}, "structure_after_r2SCAN": {"cell_angstrom": [10.5, 10.5, 30.0], "elements": "O O Si O O O O Si Si O O Si O O O Si O O Si Si Si O O Si O O O Si O O Si Si O O O O O Si Si O O O Si Si O O Si O O Si O O O O O O O O O Si O Si Si O O O O Si Si O O Si O Hf O Hf O Hf Hf O O Hf Hf O O O O Hf O O O O O O O Hf O Hf O Hf O Hf O O Hf O O Hf O O O Hf O Hf O O O O O Hf O O O Hf O O O O Hf Hf O Hf Hf Hf O O O Hf O O O O O Hf La O La O O O Pr Pr Pr Pr O O O O O O O La O La", "tags": "01110100010100111001001000001100110001001010111011101010000110101111011111221112112122221122211211111212211122222222111112111212122112122221122211111111111111111111", "positions_angstrom": [[2.293, 9.936, 7.418], [5.142, 0.267, 10.812], [8.001, 8.989, 10.988], [2.802, 5.551, 10.923], [10.026, 10.475, 7.624], [9.338, 7.971, 13.906], [7.614, 9.796, 6.315], [3.198, 8.731, 6.824], [0.568, 2.601, 8.892], [1.333, 0.863, 12.475], [9.346, 1.275, 5.527], [3.5, 6.634, 14.361], [1.461, 1.271, 8.899], [9.196, 4.045, 5.658], [2.826, 2.721, 15.199], [6.059, 6.802, 9.902], [10.66, 9.769, 15.295], [6.15, 9.936, 8.471], [1.002, 10.329, 8.318], [7.205, 4.925, 11.992], [3.392, 6.002, 7.7], [3.493, 7.612, 7.977], [7.33, 8.714, 12.461], [0.441, 7.893, 6.024], [5.853, 1.203, 6.509], [0.282, 7.858, 7.666], [1.754, 5.787, 7.767], [6.083, 5.442, 6.966], [8.248, 4.114, 10.969], [4.303, 5.516, 15.272], [0.398, 6.431, 8.476], [9.341, 2.633, 6.448], [6.184, 5.587, 10.953], [3.505, 2.931, 10.678], [2.081, 8.043, 5.752], [0.166, 2.857, 7.35], [4.703, 9.292, 6.342], [2.968, 4.23, 9.986], [6.062, 10.117, 6.854], [10.09, 9.16, 5.443], [4.146, 6.946, 12.846], [6.029, 2.026, 8.97], [3.413, 6.972, 11.417], [9.2, 10.286, 6.218], [1.074, 9.466, 9.676], [1.4, 3.852, 9.485], [0.637, 8.264, 10.678], [9.614, 5.577, 7.88], [10.178, 3.33, 12.677], [3.814, 1.484, 15.622], [9.883, 2.38, 9.999], [6.267, 6.156, 8.409], [4.588, 7.421, 10.328], [4.55, 5.86, 6.499], [1.98, 6.253, 13.973], [10.116, 6.56, 5.512], [7.469, 5.895, 6.193], [5.995, 3.833, 6.97], [8.076, 2.392, 7.427], [6.244, 0.504, 9.722], [7.701, 10.495, 10.412], [9.087, 5.544, 6.304], [9.514, 3.242, 11.283], [3.85, 4.76, 8.67], [9.639, 8.724, 11.154], [2.081, 8.031, 11.442], [7.296, 7.863, 10.039], [9.416, 8.765, 15.401], [6.465, 2.39, 7.452], [6.611, 3.976, 13.073], [0.351, 6.781, 10.02], [7.834, 7.514, 13.457], [8.864, 0.044, 18.928], [9.054, 8.638, 19.766], [5.642, 0.116, 22.188], [9.134, 1.378, 23.767], [3.202, 0.138, 14.985], [2.189, 4.606, 19.911], [2.071, 3.144, 17.194], [7.38, 2.529, 24.196], [10.954, 1.893, 17.194], [7.537, 6.51, 16.812], [10.881, 3.964, 22.665], [10.873, 9.302, 20.605], [5.642, 5.366, 22.183], [10.888, 0.087, 24.141], [2.131, 0.121, 22.184], [5.636, 6.625, 23.764], [7.788, 7.758, 18.394], [5.771, 7.622, 17.05], [10.89, 7.779, 24.194], [9.138, 8.094, 22.381], [5.639, 8.093, 22.376], [5.088, 6.471, 19.272], [9.613, 7.334, 16.266], [5.635, 1.378, 23.767], [10.981, 8.522, 18.28], [9.419, 3.53, 16.988], [7.908, 2.238, 16.519], [5.595, 4.515, 19.393], [5.959, -0.223, 18.113], [2.132, 1.378, 23.766], [1.959, 6.7, 16.752], [2.131, 2.845, 22.374], [2.134, 6.629, 23.761], [4.08, 9.196, 20.47], [8.932, 2.814, 18.91], [7.456, 1.312, 18.227], [7.391, 0.088, 24.139], [5.634, 2.84, 22.372], [3.884, 5.336, 24.126], [10.887, 9.216, 22.668], [9.13, 5.371, 22.184], [3.883, 3.959, 22.662], [9.132, 2.844, 22.376], [2.126, 5.369, 22.181], [5.383, 1.533, 15.279], [2.155, -0.088, 18.957], [7.287, 4.426, 20.449], [10.852, 6.577, 17.938], [3.482, 4.593, 18.032], [3.885, 7.776, 24.192], [6.911, 7.24, 14.728], [5.761, 8.396, 19.127], [10.869, 3.894, 20.606], [7.385, 5.336, 24.14], [1.962, 6.57, 19.473], [7.385, 7.778, 24.198], [3.977, 6.462, 17.249], [7.39, 9.211, 22.67], [9.142, 0.12, 22.186], [2.201, 8.601, 19.855], [9.162, 4.797, 19.995], [7.383, 3.963, 22.667], [7.22, 8.924, 20.529], [10.882, 2.53, 24.194], [3.885, 0.087, 24.135], [9.136, 6.626, 23.768], [3.884, 2.528, 24.192], [4.005, 3.932, 20.53], [2.211, 2.6, 19.204], [2.137, 8.095, 22.37], [10.881, 5.337, 24.136], [3.888, 9.212, 22.667], [10.392, 5.534, 14.242], [10.939, 3.82, 15.599], [0.743, 1.526, 14.424], [3.62, 8.321, 18.154], [8.942, 5.338, 17.952], [5.971, 2.472, 18.939], [10.785, 1.243, 19.677], [5.723, 9.431, 15.625], [6.182, 3.764, 15.314], [4.087, 1.114, 19.608], [6.212, 5.024, 17.39], [8.031, 9.483, 15.724], [0.783, 4.512, 18.164], [9.812, 6.692, 19.851], [8.358, 4.824, 15.572], [3.758, 7.96, 15.286], [8.156, 6.134, 12.609], [2.083, 9.299, 16.665], [3.542, 1.543, 17.231], [2.953, 0.768, 11.087]]}, "notes_on_the_results": {"known_limit": "Where our DFT code holds a lanthanide's 4f shell in the core, it uses pslibrary's PAW files with an added f projector. That projector was set by agreement with VASP, so a repeat in VASP isn't wholly independent. "}, "run_times": ["melt and quench of 2 cells with the learned potential PET-MAD, 64 runs (164 atoms): 2,612 to 6,873 s each on 4 vCPUs (AMD EPYC, Intel Xeon).", "r²SCAN relaxation in our DFT code, 126 runs (164 atoms): 172 to 1,145 s each on 16 vCPUs (AMD EPYC, Intel Xeon).", "HSE06 single point in our DFT code, 4 runs (164 atoms): 485 to 807 s each on 16 vCPUs (AMD EPYC, Intel Xeon)."]}